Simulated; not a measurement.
{"formula": "ZrP2O6F2", "space_group": "P-3m1", "property": "Seebeck coefficient against doping and temperature", "of": {"carriers": "holes"}, "method": {"name": "Boltzmann equation at a constant relaxation time, on HSE06's bands with spin–orbit coupling, as our own script fitted them to its levels and r²SCAN's", "program": "The DFT code and BoltzTraP2 26.3.1", "known_error": "In our only tests with gaps over 1 eV in r²SCAN, on three oxides and TiCoSb, whose gaps reach 2.2 eV, it fell short of all 14 measured coefficients, typically by a third."}, "notes": ["BoltzTraP2 interpolated the bands from 102 k-points that symmetry leaves distinct, and misses further points near the edges by about 1 meV.", "Each mass is that of one parabolic band with as many holes and the same conductivity or Seebeck coefficient.", "While one sign of carrier conducts, the coefficient depends on how the relaxation time changes with energy, and not on its length. The second set of values has scattering in proportion to the density of states, which in doped crystals missed measurements by more, nearly always falling short, and sometimes had the wrong sign.", "The highest power factor is sought among the dopings of 10¹⁷ to 10²¹ per cm³ that give the coefficient the carriers' own sign, and leave the Fermi level within 0.5 eV of the gap.", "Doping only moves the Fermi level in the static crystal's bands, which is crude at 10²¹ per cm³. Phonon drag and polarons are left out, and whether the crystal can be so doped or so heated isn't calculated.", "The remaining notes are on the crystal's structure and ground state.", "The gap in r²SCAN+rVV10 is typically 20 to 30% too narrow, by our tests."], "caution": "Some of these results are doubtful; see the notes after them.", "structure": {"cell": {"a": 5.464, "c": 5.695}, "sites": [["Zr", "1a", 0, 0, 0], ["P", "2d", "1/3", "2/3", 0.2771], ["O", "6i", 0.1796, 0.8204, 0.2067], ["F", "2d", "1/3", "2/3", 0.549]], "relaxed_in": "r²SCAN+rVV10", "starting_structure": "a calculated one from the Open Quantum Materials Database"}, "values": {"net_doping_per_cm3": [1e+18, 1e+19, 1e+20, 1e+21], "seebeck_coefficient_microvolt_per_K": {"300 K": [646, 448, 253, 74], "600 K": [712, 514, 316, 123], "900 K": [748, 550, 351, 156]}, "seebeck_coefficient_with_scattering_by_density_of_states_microvolt_per_K": {"300 K": [610, 412, 224, 63], "600 K": [688, 490, 293, 103], "900 K": [722, 524, 326, 128]}, "seebeck_coefficient_by_axis_microvolt_per_K": {"a": {"300 K": [648, 450, 254, 75], "600 K": [713, 515, 317, 123], "900 K": [748, 550, 352, 156]}, "c": {"300 K": [575, 377, 180, 9], "600 K": [636, 437, 239, 50], "900 K": [688, 490, 293, 119]}}, "conductivity_over_relaxation_time_1e18_per_ohm_m_s": {"300 K": [0.012, 0.12, 1.2, 11], "600 K": [0.011, 0.11, 1.1, 10], "900 K": [0.0097, 0.097, 0.96, 8.8]}, "conductivity_over_relaxation_time_by_axis_1e18_per_ohm_m_s": {"a": {"300 K": [0.018, 0.18, 1.8, 16], "600 K": [0.016, 0.16, 1.6, 15], "900 K": [0.014, 0.14, 1.4, 13]}, "c": {"300 K": [0.00064, 0.0063, 0.055, 0.19], "600 K": [0.00032, 0.0031, 0.029, 0.15], "900 K": [0.0002, 0.002, 0.019, 0.12]}}, "fermi_level_below_the_valence_band_top_eV": {"300 K": [-0.13, -0.07, -0.01, 0.1], "600 K": [-0.32, -0.2, -0.07, 0.09], "900 K": [-0.52, -0.34, -0.16, 0.06]}, "conductivity_mass_in_electron_masses": {"300 K": [2.3, 2.3, 2.3, 2.6], "600 K": [2.5, 2.5, 2.6, 2.8], "900 K": [2.9, 2.9, 2.9, 3.2]}, "seebeck_mass_in_electron_masses": {"300 K": [3.3, 3.3, 3.2, 2.6], "600 K": [2.7, 2.7, 2.7, 2.3], "900 K": [2.4, 2.4, 2.4, 2.1]}, "highest_power_factor_over_relaxation_time_1e10_W_per_m_K2_s": {"300 K": 9.4, "600 K": 17, "900 K": 22}, "doping_at_that_power_factor_per_cm3": {"300 K": 3e+20, "600 K": 5e+20, "900 K": 7e+20}, "seebeck_coefficient_at_that_power_factor_microvolt_per_K": {"300 K": 162, "600 K": 176, "900 K": 181}, "gap_of_these_bands_eV": 6.0}, "ground_state": {"method": "r²SCAN+rVV10", "program": "dft", "energy_above_hull_meV_per_atom": 0, "magnetic_order": "none"}, "notes_on_the_results": {"notes": ["The bands are r²SCAN's, corrected by a fit to HSE06's own levels at 44 k-points. Near the edges the fit misses a point that is left out of it by about 1 meV, on average.", "The bands have a gap of 6.00 eV, against a gap of 4.81 eV in r²SCAN with spin–orbit coupling.", "Within 0.3 eV of their top, the valence bands have maxima at Γ (one valley).", "The values without an axis are for grains of all orientations side by side. It can conduct under 5% as well along c as it does at best, so the coefficient there is of little use.", "The remaining notes are on the crystal's structure and ground state.", "The crystal's relaxation began in space group P-3 with 11 atoms in the primitive cell, and ended within 0.03 Å of the higher symmetry of space group P-3m1."]}, "run_times": {"this_property": ["r²SCAN single point, 2 runs (11 atoms): 8 s (72 k-points) and 17 s (324 k-points) on 4 vCPUs (AMD EPYC).", "r²SCAN single point with band energies, 2 runs (11 atoms, 72 k-points): 6 s (bands at 4 k-points) and 13 s (bands at 90 k-points) on 4 vCPUs (AMD EPYC).", "r²SCAN+SOC single point with band energies, 3 runs (11 atoms, 72 k-points): from 9 s (bands at 64 k-points) to 13 s (bands at 58 k-points) on 16 vCPUs, summing to 32 s.", "Gaussian-process model of a hybrid's correction to the bands, 3 runs: 1 s each on 4 vCPUs (Intel Xeon), summing to 3 s.", "HSE06+SOC single point with band energies, 2 runs (11 atoms, 4×4×4 k-mesh, light settings): 58 s (bands at 18 k-points) and 1.9 min (bands at 12 k-points) on 16 vCPUs.", "BoltzTraP2, band interpolation and Boltzmann transport (11 atoms, 9 bands, 102 irreducible k-points): 5 s on 4 vCPUs (Intel Xeon).", "BoltzTraP2, band interpolation and search for valleys (11 atoms, 9 bands, 102 irreducible k-points): 2 s on 4 vCPUs (Intel Xeon).", "Together these used 59 vCPU-minutes."]}}